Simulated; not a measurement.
{"formula": "La2PdZn4Ge3", "space_group": "P-4m2", "property": "plasma frequency and Fermi velocity", "method": {"name": "r²SCAN", "program": "The DFT code and BoltzTraP2 26.3.1", "known_error": "In our tests on 28 metals, its plasma frequencies missed the measured ones by 13% in the median and were mostly too high, most of all in the magnets Fe and FeSn, at 1.7 and 2.6 times the measured."}, "notes": ["BoltzTraP2 interpolated the bands from 252 irreducible k-points. The sums over the Fermi surface are at 300 K, without spin–orbit coupling. The plasma frequency is Drude's, unscreened. All electrons are taken to have one mean free path λ, which isn't calculated. Correlations that make electrons heavier are left out."], "values": {"plasma_frequency_eV": 3.52, "rms_fermi_velocity_1e5_m_per_s": 4.97, "resistivity_times_mean_free_path_1e-16_ohm_m2": 22.0, "lowest_plasma_frequency_eV": 2.29, "highest_plasma_frequency_eV": 3.99, "resistivity_times_mean_free_path_along_best_axis_1e-16_ohm_m2": 17.9, "resistivity_times_mean_free_path_along_worst_axis_1e-16_ohm_m2": 40.0}, "structure": {"cell": {"a": 4.291, "c": 10.534}, "sites": [["La", "2g", 0, 0.5, 0.2476], ["Pd", "1a", 0, 0, 0], ["Zn", "1c", 0.5, 0.5, 0.5], ["Zn", "1d", 0, 0, 0.5], ["Zn", "2g", 0, 0.5, 0.8728], ["Ge", "1b", 0.5, 0.5, 0], ["Ge", "2g", 0, 0.5, 0.6375]], "relaxed_in": "r²SCAN", "starting_structure": "a calculated one from the Alexandria database"}, "ground_state": {"method": "r²SCAN", "program": "dft", "energy_above_hull_meV_per_atom": 51, "magnetic_order": "none"}, "notes_on_the_results": {"notes": ["The plasma frequency is 3.99 eV in the ab plane and 2.29 along c, with a root mean square of 3.52. On their own k-mesh, these sums have 0.37 states per eV and atom at the Fermi level.", "The resistivity times λ is 17.9 × 10⁻¹⁶ Ω m² in the ab plane and 40.0 along c, with a harmonic mean of 22.0."]}, "run_times": {"this_property": ["r²SCAN single point with band energies (10 atoms, 256 k-points, bands at 50 k-points): 29 s on 4 vCPUs (AMD EPYC).", "r²SCAN single point with band energies, 4 runs (10 atoms, 256 k-points): from 14 s (bands at 115 k-points) to 31 s (bands at 320 k-points) on 16 vCPUs (AMD EPYC), summing to 91 s.", "BoltzTraP2, band interpolation and Boltzmann transport, 3 runs (10 atoms, 4 bands): from 3 s (50 irreducible k-points) to 3 s (252 irreducible k-points) on 4 vCPUs (AMD EPYC), summing to 9 s.", "Together these used 27 vCPU-minutes."]}}